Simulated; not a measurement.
{"formula": "AgFe2S3", "space_group": "Cmce", "property": "Bader charges", "method": {"name": "r²SCAN, with Bader's analysis of the density", "program": "our DFT code", "known_error": "In our tests on over 100 crystals, our DFT code's and VASP's mean charges of an element differed by 0.01 e in the median, and by about 0.3 e at most, in perchlorates, where our DFT code's match a calculation with all the electrons."}, "notes": ["A Bader charge is not an oxidation state: in a salt it's usually smaller, and in an alloy it also counts how the atoms share the space.", "Our own script averages the atoms' charges, and gives any maximum of the density on a bond between two like atoms of a non-metal or metalloid to those atoms.", "The remaining notes are on the crystal's structure and ground state.", "A real form can lie above another if it is made at high pressure or temperature. DFT can also misrank two forms, as r²SCAN puts rutile above anatase, and hcp Co above bcc.", "r²SCAN's large moments can open a gap in a chalcogenide or pnictide of Fe, Co or Ni that is really a metal, as FeSe is, though a real gap may also be over twice as wide.", "r²SCAN can choose the wrong magnetic order, or give one to a crystal that really has none."], "structure": {"cell": {"a": 11.589, "b": 6.589, "c": 12.943}, "sites": [["Ag", "8f", 0, 0.1451, 0.1956], ["Fe", "16g", 0.1648, 0.1592, 0.4372], ["S", "8f", 0, 0.2082, 0.876], ["S", "16g", 0.1768, 0.172, 0.6144]], "relaxed_in": "r²SCAN", "starting_structure": "a measured one from the Crystallography Open Database"}, "values": {"mean_charges_e": {"Ag": 0.5, "Fe": 1.07, "S": -0.88}, "mean_basin_volumes_Å3": {"Ag": 20.9, "Fe": 12.0, "S": 26.2}}, "ground_state": {"method": "r²SCAN", "program": "our DFT code", "energy_above_hull_meV_per_atom": 6, "magnetic_order": "antiferromagnetic"}, "notes_on_the_results": {"notes": ["The remaining notes are on the crystal's structure and ground state.", "The crystal lies 6 meV per atom above another structure of this formula, a measured one (COD 9013697) in space group P2_1/c."]}, "run_times": {"this_property": ["Our DFT code, r²SCAN single point with Bader charges (24 atoms, 108 k-points, spin-polarised): 96 s on 16 vCPUs (AMD EPYC)."]}}